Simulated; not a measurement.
{"formula": "MgSnO3", "space_group": "R-3", "property": "point defect", "of": {"defect": "interstitial Mg"}, "method": {"name": "r²SCAN supercell at one k-point, searched from several starting structures in PBEsol, corrected for its size, and set against HSE06's band edges", "program": "VASP 6.6.1, with our DFT code for the band edges and the permittivity, and pydefect 0.10.1 for the correction", "known_error": "This sort of defect wasn't checked systematically, but donors' levels deeper than 0.1 eV were 0.4 eV from measured ones on average, and anion vacancies' 0.6 eV; formation energies were 0.5 eV off for Schottky and Frenkel pairs, nearly all in halides, and a like calculation of neutral oxygen vacancies was 0.8 eV off."}, "notes": ["Charges from +2 to 0 were calculated, in a supercell of 80 atoms whose images lie 10.5 Å apart. There, at one mean-value k-point, away from Γ, VASP relaxed six defect structures with PBEsol, and then, with r²SCAN, the best at each charge that the defect held. A relaxation stops, often at its first step in the second functional, once it is predicted to gain under 4 meV more in the first or 8 meV in the second, and that gain is counted. One that runs out of steps may have up to 50 meV left. The size correction (after Kumagai and Oba) uses a static permittivity of 9.7 to 10.4 by axis.", "Only its likeliest places were calculated, so a lower one may have been missed. Only the nearest neighbours are listed, so longer bonds may be left out. HSE06 often makes so wide a gap too narrow, by a few tenths of an eV or, in the widest, by over 2 eV, so levels may lie further from one edge or both than is given, and one just inside the true gap may be missed. The edges' error also passes into the formation energies of charged states, and of those with a shallow or localised carrier.", "The remaining notes are on the crystal's structure and ground state.", "The gap in r²SCAN is typically 20 to 30% too narrow, by our tests."], "caution": "Some of these results are doubtful; see the notes after them.", "values": {"host_band_gap_eV": 4.51, "stable_charges": [2, 1], "further_charges_may_be_stable": true, "transition_levels": [{"charges": "+2/+1", "above_valence_band_eV": null, "below_conduction_band_eV": null}], "formation_energy_with_fermi_level_at_valence_band_top_eV": {"+2": -3.73, "+1": null}, "formation_energy_with_fermi_level_in_mid_gap_eV": 0.78, "growth_for_these_energies": {"favours_the_defect": "most", "chemical_potentials_from_elements_at_0_K_eV": {"Mg": -3.18}, "in_equilibrium_with": ["the phases into which the crystal would decompose, in its place", "elemental Sn", "solid SnO₂ from the Materials Project", "solid Mg₂SnO₄ from Alexandria"]}, "opposite_growth": {"chemical_potentials_from_elements_at_0_K_eV": {"Mg": -4.88}, "in_equilibrium_with": ["the phases into which the crystal would decompose, in its place", "O₂ gas at 1000 K and 1 bar", "solid SnO₂ from the Materials Project", "solid Mg₂SnO₄ from Alexandria"], "adds_to_formation_energy_eV": 1.7}, "unpaired_electrons": {"+2": 0, "+1": 1}}, "structure": {"cell": {"a": 5.265, "c": 14.102}, "sites": [["Mg", "6c", 0, 0, 0.1435], ["Sn", "6c", 0, 0, 0.3523], ["O", "18f", 0.0056, 0.3031, 0.2512]], "relaxed_in": "r²SCAN", "starting_structure": "a calculated one from the Materials Project"}, "ground_state": {"method": "r²SCAN", "program": "our DFT code", "energy_above_hull_meV_per_atom": 9, "magnetic_order": "none"}, "notes_on_the_results": {"notes": ["Aligned by the mean electrostatic potential, HSE06's valence-band top lies 0.79 eV below r²SCAN's, and its conduction-band bottom 0.18 eV above r²SCAN's, whose gap is 3.54 eV with the supercell's settings. These values leave out spin–orbit coupling, which hardly changes the ground state's gap. Unless it is said below, a deep level stays put while those edges move, so its depth changes by that edge's shift.", "It isn't known whether the defect can turn negative.", "At a charge of +2, it has 6 O at 2.07 Å and 2 Sn at 2.51 Å. At a charge of +1 the defect has the localised electron. 35% of its orbital is on one Sn, with 51% in all on six O nearby. The Sn's 6 bonds to O, of 2.02 to 2.11 Å, lengthen by between 0.05 and 0.21 Å.", "These energies put the crystal 9 meV per atom above its competing phases of other formulas, which is within the functional's error, so it is taken as level with them, which narrows the chemical potentials' range or fixes them. From its element at 0 K, whatever else that would form, it costs 3.18 eV less.", "The following capture's numbers are only for information, and aren't settled, since the energy of one of its two charges isn't. At a charge of +1 the defect can capture a hole from the valence-band top, which frees 4.32 eV. The atoms then move, by 1.8 amu^½ Å in mass-weighted distance, and give 1.41 eV to phonons, so the emission peaks at 2.91 eV. Of that relaxation, 0.36 eV is the correction for the cell's size, mostly for the ions' polarisation beyond it. The motion and its forces are only those within the cell. By the forces that set off that motion, the phonons' mean energy is 62 meV, and so the Huang–Rhys factor is 23. That makes the band 0.70 eV wide at half its height in the cold, and 0.76 eV at 300 K. The two states' parabolas cross 1.5 eV up, which is the classical barrier to capture without light. Any error in HSE06's gap passes into these energies.", "At a charge of +1 the electron is loosely trapped. In our tests such ones came out up to 1.1 eV deeper than in HSE06, so that charge's energy and levels aren't settled. Whether a charge more negative than +1 is stable isn't known, since that turns on an energy that this method can't give.", "These numbers aren't settled, and are only for information. With the Fermi level at the valence-band top, the formation energy came out at 0.59 eV at a charge of +1 and 5.06 eV or less at 0. A bound isn't a run's energy, but that of the next charge with a weakly bound carrier added. A localised carrier's energy is from an orbital of the distorted cell without it, and moves with its band edge from r²SCAN to HSE06. Counted from the valence-band top, the runs put the level (+2/+1) at 4.32 eV.", "O₂ is taken as no richer than at 1000 K and 1 bar, and all else is at 0 K. With the Fermi level less than 1.87 eV above the valence-band top its energy is below zero, so it would form until it had pushed the Fermi level back."]}, "run_times": {"this_property": ["Our DFT code, r²SCAN single point (10 atoms, 98 k-points): 7 s on 4 vCPUs (Intel Xeon Platinum 8259CL).", "Our DFT code, HSE06 single point with band energies (10 atoms, 4×4×4 k-mesh, bands at 2 k-points): 11 s on 16 vCPUs (AMD EPYC).", "Our DFT code, r²SCAN single point with band energies (10 atoms, 196 k-points, bands at 4 k-points): 7 s on 4 vCPUs (Intel Xeon Platinum 8488C).", "Our DFT code, r²SCAN DFPT Γ-point phonons, permittivity and Born charges with their ground state (10 atoms, 98 k-points, further k-points of its own for the field's response): 9 s on 16 vCPUs (AMD EPYC).", "pydefect, finite-size charge corrections, 8 runs: 2 to 5 s each on 4 vCPUs (AMD EPYC), summing to 23 s.", "Its runs, timed or not, include those on the perfect crystal, and any on an element, but not those behind its hull of competing phases."]}}